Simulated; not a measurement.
{"formula": "HfTe2", "space_group": "P6_3mc", "property": "plasma frequency and Fermi velocity", "method": {"name": "r²SCAN+rVV10", "program": "The DFT code and BoltzTraP2 26.3.1", "known_error": "In our tests on 28 metals, its plasma frequencies missed the measured ones by 13% in the median and were mostly too high, most of all in the magnets Fe and FeSn, at 1.7 and 2.6 times the measured."}, "notes": ["BoltzTraP2 interpolated the bands from 224 irreducible k-points. The sums over the Fermi surface are at 300 K, without spin–orbit coupling. The plasma frequency is Drude's, unscreened. All electrons are taken to have one mean free path λ, which isn't calculated. Correlations that make electrons heavier are left out."], "caution": "Some of these results are doubtful; see the notes after them.", "values": {"plasma_frequency_eV": 1.03, "rms_fermi_velocity_1e5_m_per_s": 2.96, "resistivity_times_mean_free_path_1e-16_ohm_m2": 161, "lowest_plasma_frequency_eV": 0.23, "highest_plasma_frequency_eV": 1.26, "resistivity_times_mean_free_path_along_best_axis_1e-16_ohm_m2": 110, "resistivity_times_mean_free_path_along_worst_axis_1e-16_ohm_m2": null}, "structure": {"cell": {"a": 3.976, "c": 13.743}, "sites": [["Hf", "2b", "1/3", "2/3", 0], ["Te", "2a", 0, 0, 0.1273], ["Te", "2b", "1/3", "2/3", 0.3734]], "relaxed_in": "r²SCAN+rVV10", "starting_structure": "a calculated one from the Open Quantum Materials Database"}, "ground_state": {"method": "r²SCAN+rVV10", "program": "dft", "energy_above_hull_meV_per_atom": 7, "magnetic_order": "none"}, "notes_on_the_results": {"notes": ["The plasma frequency is 1.26 eV in the ab plane and 0.23 along c, with a root mean square of 1.03. On their own k-mesh, these sums have 0.15 states per eV and atom at the Fermi level.", "The resistivity times λ is 110 × 10⁻¹⁶ Ω m² in the ab plane and 2000 along c, with a harmonic mean of 161. A product of over 999 isn't given as a value, since it is only rough, and the k-mesh's noise can make it far too low.", "In this method it has few carriers, whose number rests on a slight overlap of the bands, so these figures are only rough.", "The remaining notes are on the crystal's structure and ground state.", "The crystal lies 7 meV per atom above another structure of this formula, one from the Materials Project in space group P-3m1.", "The ground state's bands, in r²SCAN+rVV10, touch or overlap only slightly, and that functional can close a real gap.", "Spin–orbit coupling takes the ground state's density of states at the Fermi level from 0.14 to 0.22 per eV per atom."]}, "run_times": {"this_property": ["r²SCAN+rVV10 single point with band energies, 2 runs (6 atoms, 300 k-points): 17 s (bands at 57 k-points) and 25 s (bands at 99 k-points) on 4 vCPUs (AMD EPYC).", "r²SCAN+rVV10 single point with band energies, 3 runs (6 atoms, 300 k-points): from 11 s (bands at 224 k-points) to 15 s (bands at 320 k-points) on 16 vCPUs (AMD EPYC), summing to 40 s.", "BoltzTraP2, band interpolation and Boltzmann transport, 3 runs (6 atoms, 7 bands): from 3 s (99 irreducible k-points) to 5 s (224 irreducible k-points) on 4 vCPUs (AMD EPYC), summing to 13 s.", "Together these used 14 vCPU-minutes."]}}